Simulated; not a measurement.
{"series": "Mo adatoms on monoclinic HfO₂(-111), with different endings", "what_changes": "the surface's ending", "about": "These values are gathered from the members' own records, and the series may have further members that aren't given here. A pair of members is compared in the methods that have both. The methods disagree on it if two put it in opposite orders, each by more than any stated margin, and it's otherwise too close to tell if one is within that margin. Signs are counted likewise. A percentage is null where the mean size is within the margin. Agreement between methods doesn't show that they're right.", "quantities": [{"quantity": "adsorption energy, in eV", "methods_and_checks": ["Plane-wave PAW in the DFT code. Sites and paths were searched on a learned potential that was corrected to each member's first method, and were converged in every semilocal one, while any hybrid's values are single points. An adsorption energy is from the clean slab and the free atom, and is negative where the atom binds. Against 26 measured adsorption energies of metal atoms, nearly all on metals, r²SCAN+rVV10's median error is 26% (0.53 eV; always guessing the measured median gives 15%), and it binds too strongly in 21. That misses our mark of 10%."], "members": [{"member": "bare monoclinic HfO₂(-111)", "note": "Its own record lists a doubt, and the adatom is only metastable on the surface. A rearranged structure has an adsorption energy of -2.16 eV in r²SCAN+rVV10.", "r²SCAN+rVV10": -1.328, "rev-vdW-DF2": -1.943, "PBEsol": -2.195, "HSE06+D3(BJ)": -1.389}, {"member": "hydroxylated monoclinic HfO₂(-111), with 2.3 terminal OH and 2.3 bridging OH per nm²", "note": "Its own record lists a doubt, and the adatom is only metastable on the surface. A rearranged structure has an adsorption energy of -3.64 eV in r²SCAN+rVV10. Its lowest site has opened a bond of the surface's caps.", "r²SCAN+rVV10": -2.841, "rev-vdW-DF2": -2.974, "PBEsol": -3.037, "HSE06+D3(BJ)": -2.824}], "agreement": {"margin": 0.02, "all methods": {"on_each_member's_sign": {"agree": 2, "disagree": 0}, "on_each_pair's_order": {"agree": 1, "disagree": 0}}, "rev-vdW-DF2 against r²SCAN+rVV10": {"on_each_member's_sign": {"agree": 2, "disagree": 0}, "on_each_pair's_order": {"agree": 1, "disagree": 0}, "mean_difference": -0.374, "mean_absolute_difference_as_percent_of_the_mean_size": 17.9, "mean_absolute_difference_in_changes_between_members_as_percent_of_their_mean_size": 31.9}, "PBEsol against r²SCAN+rVV10": {"on_each_member's_sign": {"agree": 2, "disagree": 0}, "on_each_pair's_order": {"agree": 1, "disagree": 0}, "mean_difference": -0.531, "mean_absolute_difference_as_percent_of_the_mean_size": 25.5, "mean_absolute_difference_in_changes_between_members_as_percent_of_their_mean_size": 44.3}, "HSE06+D3(BJ) against r²SCAN+rVV10": {"on_each_member's_sign": {"agree": 2, "disagree": 0}, "on_each_pair's_order": {"agree": 1, "disagree": 0}, "mean_difference": -0.022, "mean_absolute_difference_as_percent_of_the_mean_size": 1.9, "mean_absolute_difference_in_changes_between_members_as_percent_of_their_mean_size": 5.2}}}]}